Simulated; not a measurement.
{"formula": "IrI4", "space_group": "C2/m", "property": "orbital make-up of the electronic states", "method": {"name": "r²SCAN+rVV10, with Löwdin's projections of the states", "program": "our DFT code", "known_error": "In our tests on 61 crystals, our DFT code and VASP agreed within 0.05 eV on a centre and 1 point on a share nine times in ten, but another choice of orbitals often changes a share by 10 to 60% of itself, and typically moves a centre by 0.1 eV, or by 0.3 for an early metal's d and 0.7 for a metal's p."}, "notes": ["Our DFT code projects the states on free atoms' orbitals, made orthogonal by Löwdin's method, and our own script averages over energy, so counts and shares are approximate.", "A shell's centre is the mean energy of the middle 80% of its filled states, over all its element's atoms, and its marks are the means around their 10% and 90% points. Its count includes its share of the bonds, so a formally empty shell has one too.", "Energies are from the valence-band top, and states are counted down to −12 eV, or −17 for I 5p. A shell may have gaps between its marks, so its centre is a mean and needn't be a level. Weight in a distant band can pull a mark far out, and the centre too.", "The shares of the highest filled and the lowest empty state are means over any states that are degenerate with them. Those within 0.3 eV can differ, since a flatter band nearby can outweigh that state.", "The rest of the states lies in shells that aren't named, such as most elements' outer s, or in no orbital, as between the atoms. Most metals' empty p shells aren't projected on, so their neighbours' counts and shares take in part of that weight.", "These states are calculated without spin–orbit coupling, which would split I 5p and Ir 5d.", "The remaining notes are on the crystal's structure and ground state.", "In our tests on compounds of Rh, Ir, Pd, Pt or Au with oxygen or a halogen, the gap in r²SCAN+rVV10 was typically 30 to 50% narrower than HSE06's, which may itself be too wide.", "With spin–orbit coupling a gap in r²SCAN+rVV10 is usually too narrow, so it needn't be nearer the real one than the gap without."], "structure": {"cell": {"a": 6.776, "b": 11.913, "c": 11.243, "beta": 105.22}, "sites": [["Ir", "4g", 0, 0.1658, 0], ["I", "4i", 0.0802, 0, 0.3983], ["I", "4i", 0.2196, 0, 0.1325], ["I", "8j", 0.2375, 0.3197, 0.1401]], "relaxed_in": "r²SCAN+rVV10", "starting_structure": "a calculated one from the Alexandria database"}, "values": {"filled_shells": {"Ir 5d": {"electrons_per_atom": 7.8, "centre_eV": -2.56, "lower_mark_eV": -4.8, "upper_mark_eV": -0.6}, "I 5p": {"electrons_per_atom": 5.0, "centre_eV": -2.71, "lower_mark_eV": -5.1, "upper_mark_eV": -0.6}}, "shares_within_0.3_eV_of_the_valence_band_top_percent": {"I 5p": 65, "Ir 5d": 34, "the rest": 2}, "shares_within_0.3_eV_of_the_conduction_band_bottom_percent": {"I 5p": 59, "Ir 5d": 34, "the rest": 7}, "shares_of_the_highest_filled_state_percent": {"I 5p": 64, "Ir 5d": 35, "the rest": 1}, "shares_of_the_lowest_empty_state_percent": {"I 5p": 63, "Ir 5d": 31, "the rest": 6}}, "ground_state": {"method": "r²SCAN+rVV10", "program": "our DFT code", "energy_above_hull_meV_per_atom": 55, "magnetic_order": "none"}, "run_times": {"this_property": ["Our DFT code, r²SCAN+rVV10 single point with density of states (10 atoms, 75 k-points, 500-point k-mesh for the density of states): 52 s on 16 vCPUs (Intel Xeon)."]}}